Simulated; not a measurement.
{"formula": "Li4CuCo5O12", "space_group": "C2/m", "property": "refractive index and optical absorption", "method": {"name": "r²SCAN+U by independent particles, moved to HSE06's gap, without excitons, local fields, phonons or spin–orbit coupling", "program": "dft", "known_error": "We have no test on magnets, and in our tests on 54 other crystals with direct gaps over 1.2 eV, it missed the refractive index measured below the gap by 3% on average."}, "notes": ["HSE06 can hold up moments and open a false gap in a compound that is really a metal, as many with one d electron or a mixed valence are.", "The onsets share the error of HSE06's gap. In our tests on 44 magnetic insulators of 3d metals, HSE06 missed the measured gap, mostly an edge of absorption, by 0.7 eV on average, and was usually too wide.", "The remaining notes are on the crystal's structure and ground state.", "r²SCAN binds monovalent Cu in oxides too weakly against divalent Cu and the metal, by about 0.1 eV for each Cu atom in our test against measurement. So it makes Cu₂O unstable against CuO and Cu, though the real one is stable.", "r²SCAN+U can choose the wrong magnetic order, or give one to a crystal that really has none."], "caution": "Some of these results are doubtful; see the notes after them.", "structure": {"cell": {"a": 4.826, "b": 8.425, "c": 9.783, "beta": 99.25}, "sites": [["Li", "8j", 0.0884, 0.3291, 0.2552], ["Cu", "2a", 0, 0, 0], ["Co", "2d", 0, 0.5, 0.5], ["Co", "4g", 0, 0.3323, 0], ["Co", "4h", 0, 0.1655, 0.5], ["O", "4i", 0.2106, 0, 0.6039], ["O", "4i", 0.3656, 0, 0.1013], ["O", "8j", 0.1347, 0.1739, 0.8929], ["O", "8j", 0.1945, 0.3321, 0.6026]], "relaxed_in": "r²SCAN+U (U = 2.3 eV on Co)", "starting_structure": "a calculated one from the Alexandria database"}, "values": {"refractive_index_at_long_wavelengths": 2.79, "electronic_permittivity": 7.8, "refractive_index_at_589_nm": 2.62, "refractive_index_at_589_nm_by_polarisation": {"at 7° from c": 2.14, "nearly perpendicular to the bc plane": 2.57, "along b": 3.09}, "birefringence_at_long_wavelengths": 0.706, "birefringence_at_589_nm": 0.951, "abbe_number": null, "onset_of_direct_absorption_at_1_per_μm_eV": 1.11, "onset_above_band_gap_eV": 0.05, "onset_of_direct_absorption_at_10_per_μm_eV": 1.3, "direct_absorption_at_589_nm_per_μm": 21, "efficiency_of_an_ideal_solar_cell_0.5_μm_thick_by_direct_absorption_percent": 30.4}, "ground_state": {"method": "r²SCAN+U", "program": "dft", "energy_above_hull_meV_per_atom": 67, "magnetic_order": "antiferromagnetic"}, "notes_on_the_results": {"notes": ["Every transition is moved up by 0.67 eV, which makes the least direct gap 1.05 eV, as in HSE06. That is also its band gap.", "The transition across r²SCAN+U's least direct gap is forbidden or nearly so: its Kane energy 2|p|²/m is under 0.01 eV. No transition at that point up to 3.0 eV higher has a mean Kane energy of 1 eV.", "Some polarisation reaches 1 per μm at 1.09 eV, and at 1.59 eV all of them do, a spread of 0.49 eV. The first polarisation lies along b and the last at 15° from c, 90° apart.", "Up to 8 eV, the mean ε₂, smoothed by 0.1 eV, has peaks of 4.3 at 1.4 eV, 4.4 at 2.8 eV and 8.4 at 4.9 eV.", "Light of 589 nm lies above the direct gap, so the index there is the real part of a complex one, which we haven't tested and which can change fast with the wavelength. The mean index rises by 0.2428 from 656 to 486 nm, for an Abbe number of 6.6, which doesn't count, since the crystal absorbs at or near those wavelengths.", "Sunlight (AM1.5G) offers 45.5 mA/cm² above the band gap of 1.05 eV, of which a film 500 nm thick on a mirror, with no reflection at its front, absorbs 43.4. With only the radiative loss of a perfect absorber with that gap, a film's efficiency would be 30.4%. That is as uncertain as the absorption near the edge.", "The shift exceeds the gap that it corrects, so the strength of the absorption near the edge is uncertain. Where that absorption is strong, the index is uncertain too, even at long wavelengths. In a magnet one shift for all transitions is crude, and those within an ion's own shell, which colour many such crystals, are missing.", "The remaining notes are on the crystal's structure and ground state.", "One compound that might be among its lowest competing phases, Cu₅Co₁₉O₃₂ (structure by analogy, space group R3m, with 56 atoms in its primitive cell), went uncalculated, so the energy above the hull may be too low.", "The crystal has moments on Cu, which has no U, and in our tests on such compounds the gap in r²SCAN+U was typically a third of HSE06's."]}, "run_times": {"this_property": ["HSE06 single point with band energies (44 atoms, 20 k-points, bands at 9 k-points, spin-polarised): 2.3 min on 32 vCPUs (Intel Xeon).", "r²SCAN+U single point with independent-particle optics (44 atoms, 120 k-points, 30-point k-mesh for the optics, 338 bands, k·p interpolation between the k-points, spin-polarised): 4.4 min on 16 vCPUs (Intel Xeon).", "r²SCAN+U single point with independent-particle optics (44 atoms, 120 k-points, 1 k-point for the optics, 99 empty bands, spin-polarised): 3.4 min on 16 vCPUs (Intel Xeon).", "Together these used 3.3 vCPU-hours."]}}